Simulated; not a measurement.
{"formula": "MgHfN2", "space_group": "Pnma", "property": "lattice thermal conductivity", "of": {"temperature_K": 600}, "method": {"name": "the phonons' Boltzmann equation with three-phonon, four-phonon and isotope scattering, and wave-like tunnelling between branches, on forces from r²SCAN", "program": "The DFT code, phono3py 4.13 and FourPhonon 1.3, with our own scripts for the force constants", "known_error": "In our test of r²SCAN near 300 K on 44 crystals that are bonded in three dimensions, it lay typically 13% above single crystals' measured values and 50% above polycrystals', and one in ten was off by a factor of 2."}, "notes": ["The conductivity is a mean over directions, for the perfect lattice as it is at 0 K, whether or not that survives to this temperature.", "The force constants were fitted to the forces in 86 randomly displaced supercells, with Born charges found by perturbation theory with r²SCAN.", "The strongest bonds set the cubic forces' share, which says little of a loosely held atom.", "The carriers' medians are weighted by the heat that each mode carries, and that of the free path needn't be the product of the other two. These medians follow whichever modes still carry the heat, so more scattering can raise them.", "The carriers' speed along a direction is only its part that way, and the figures that name no direction are of the mean.", "Branches are counted from the lowest at each wavevector.", "The phonons' mesh has 539 wavevectors, and a listed mode's share of the heat is that of all its equivalent wavevectors together. The modes nearest Γ also stand for the longer waves that the mesh misses, so their shares, and those of the lowest frequencies, depend on the mesh.", "Tunnelling between branches is in the conductivity, and is left out of the shares of the heat and of the medians.", "The crystal is taken as perfectly ordered, and any mixing of its elements on one kind of site, as in a solid solution, would usually lower the conductivity, and greatly if their masses differ widely.", "Wavevectors q are in the reciprocal axes of the conventional cell.", "The values leave out spin–orbit coupling.", "The remaining notes are on the crystal's structure and ground state.", "The gap in r²SCAN is typically 20 to 30% too narrow, by our tests."], "values": {"conductivity_W_per_m_K": 10, "conductivity_by_axis_W_per_m_K": {"a": 7.8, "b": 16, "c": 6.6}, "isotopically_pure_conductivity_W_per_m_K": 10, "conductivity_in_100_nm_grains_W_per_m_K": 5.7, "conductivity_by_axis_within_one_100_nm_grain_W_per_m_K": {"a": 4.5, "b": 9.3, "c": 3.3}, "frequency_below_which_heat_is_carried_in_100_nm_grains_cm-1": {"50%": 86, "90%": 265}, "percent_of_heat_by_the_lowest_three_branches_in_100_nm_grains": 59, "lattice_thermal_diffusivity_mm2_per_s": 3.5, "isochoric_heat_capacity_MJ_per_m3_K": 2.93, "heat_carriers": {"median_free_path_nm": 77, "median_speed_km_per_s": 3.1, "median_lifetime_ps": 20, "percent_of_heat_capacity_that_carries_half_the_heat": 0.6}, "heat_carriers_along_the_best_direction": {"median_speed_km_per_s": 2.9, "median_lifetime_ps": 15, "percent_of_heat_capacity_that_carries_half_the_heat": 0.44}, "heat_carriers_along_the_worst_direction": {"median_speed_km_per_s": 2.4, "median_lifetime_ps": 35, "percent_of_heat_capacity_that_carries_half_the_heat": 0.15}, "frequency_below_which_heat_is_carried_cm-1": {"50%": 61, "90%": 141}, "percent_of_heat_by_frequency_cm-1": {"0 to 50": 41, "50 to 100": 36, "100 to 150": 15, "150 to 200": 3, "200 to 250": 0, "250 to 300": 1, "over 300": 5}, "percent_of_heat_by_branch": {"1": 34, "2": 28, "3": 14, "4": 3, "5": 4, "6": 5, "7 to 48": 13}, "modes_that_carry_the_most_heat": [{"branch": 1, "at": "q = (1/7, 1/11, 0)", "equivalent_wavevectors": 4, "frequency_cm-1": 35, "speed_km_per_s": 3.9, "lifetime_ps": 85, "percent_of_heat": 3.2}, {"branch": 2, "at": "q = (0, 0, 1/7)", "equivalent_wavevectors": 2, "frequency_cm-1": 28, "speed_km_per_s": 4.2, "lifetime_ps": 140, "percent_of_heat": 3.2}, {"branch": 1, "at": "q = (1/7, 1/11, 1/7)", "equivalent_wavevectors": 8, "frequency_cm-1": 37, "speed_km_per_s": 3.7, "lifetime_ps": 53, "percent_of_heat": 3.1}, {"branch": 2, "at": "q = (0, 1/11, 0)", "equivalent_wavevectors": 2, "frequency_cm-1": 30, "speed_km_per_s": 4.3, "lifetime_ps": 110, "percent_of_heat": 2.9}, {"branch": 1, "at": "q = (0, 1/11, 0)", "equivalent_wavevectors": 2, "frequency_cm-1": 29, "speed_km_per_s": 4.2, "lifetime_ps": 120, "percent_of_heat": 2.8}, {"branch": 2, "at": "q = (0, 1/11, 1/7)", "equivalent_wavevectors": 4, "frequency_cm-1": 34, "speed_km_per_s": 3.9, "lifetime_ps": 79, "percent_of_heat": 2.8}, {"branch": 2, "at": "q = (1/7, 0, 0)", "equivalent_wavevectors": 2, "frequency_cm-1": 31, "speed_km_per_s": 3.9, "lifetime_ps": 110, "percent_of_heat": 2.6}, {"branch": 2, "at": "q = (1/7, 0, 1/7)", "equivalent_wavevectors": 4, "frequency_cm-1": 41, "speed_km_per_s": 3.8, "lifetime_ps": 60, "percent_of_heat": 2.1}], "heat_capacity_weighted_anharmonic_linewidth_percent_of_frequency": 2.4, "cubic_forces_at_classical_thermal_displacements_percent_of_harmonic": 19, "four_phonon_percent_of_heat_carrying_phonons_scattering": 6, "tunnelling_percent_of_conductivity": 4}, "structure": {"cell": {"a": 6.368, "b": 4.419, "c": 7.386}, "sites": [["Mg", "4c", 0.0783, 0.25, 0.1187], ["Hf", "4c", 0.0878, 0.25, 0.6304], ["N", "4c", 0.4157, 0.25, 0.632], ["N", "4c", 0.4206, 0.25, 0.1152]], "relaxed_in": "r²SCAN", "starting_structure": "a calculated one from the Alexandria database"}, "ground_state": {"method": "r²SCAN", "program": "dft", "energy_above_hull_meV_per_atom": 49, "magnetic_order": "none"}, "notes_on_the_results": {"notes": ["The conductivity would be 7% higher without four-phonon scattering, and 2% lower in the relaxation-time approximation.", "Our own correction for the longest sound waves, which phono3py's mesh samples poorly, gives 14% of the conductivity.", "The grains' walls are taken to scatter every phonon. The conductivity in grains includes 0.38 W/(m K) of tunnelling, which was calculated again with the walls' scattering added to the modes' widths. The values by axis within one grain include tunnelling.", "Tunnelling isn't calculated again for the mean values without four-phonon scattering and with one isotope of each element, but is held at 0.37 W/(m K).", "By the fitted force constants, the lowest optical mode at Γ is 84 cm⁻¹, moving the atoms mostly along c, with 78% of its kinetic energy on Hf and 13% on N; and the lowest mode of the waves that double the cell, at q = (1/2, 0, 0), is 55 cm⁻¹, moving the atoms mostly along c, with 81% of its kinetic energy on Hf and 12% on N. A mode can be low because its atoms are heavy, so these shares needn't show which atom is held most loosely.", "A separate calculation of its harmonic spectrum, by frozen waves, found no imaginary mode at its own wavevectors.", "The remaining notes are on the crystal's structure and ground state.", "The crystal lies 49 meV per atom above another structure of this formula, one built by analogy with a form of MgZrN₂, in space group I4_1/amd."]}, "run_times": {"this_property": ["Drawing of randomly displaced supercells: 2 s on 4 vCPUs (AMD EPYC).", "r²SCAN single point, 90 runs: from 10 s (48 atoms, 12 k-points) to 63 s (80 atoms, 3×3×3 k-mesh) on 16 vCPUs, summing to 31 min.", "r²SCAN DFPT permittivity and Born charges with their ground state (16 atoms, 72 k-points, further k-points of its own for the field's response): 35 s on 16 vCPUs (AMD EPYC).", "phono3py and FourPhonon, phonon Boltzmann transport with three-phonon scattering and randomly sampled four-phonon processes, after a fit of force constants to given forces (16 atoms, 539 three-phonon q-points): 3.0 min on 16 vCPUs (AMD EPYC).", "Together these used 9.2 vCPU-hours."]}}